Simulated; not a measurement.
{"formula": "MgHgSeS", "space_group": "R3m", "property": "spin–orbit splittings at the band edges", "method": {"name": "r²SCAN with spin–orbit coupling", "program": "dft", "known_error": "In our tests on 11 semiconductors with no atom heavier than tellurium, r²SCAN's split-off energies were typically 5% under the measured ones (in Carrier and Wei, arXiv:cond-mat/0403409), while its gaps are usually too narrow, and its spin splittings have had only one test against measurement (Sakano et al., arXiv:1205.3005)."}, "notes": ["The bands, and so the gap, were made self-consistent with spin–orbit coupling, with no atom moved.", "The remaining notes are on the crystal's structure and ground state.", "Without spin–orbit coupling, a narrow gap in r²SCAN+rVV10 of a compound of Sb, Te, Hg or Tl can be too wide as well as too narrow."], "structure": {"cell": {"a": 4.172, "c": 20.421}, "sites": [["Mg", "3a", 0, 0, 0], ["Hg", "3a", 0, 0, 0.4888], ["Se", "3a", 0, 0, 0.8739], ["S", "3a", 0, 0, 0.3639]], "relaxed_in": "r²SCAN+rVV10", "starting_structure": "a calculated one from the Alexandria database"}, "values": {"r²SCAN_gap_without_the_coupling_eV": 0.79, "r²SCAN_gap_with_the_coupling_eV": 0.7, "valence_top_at": "Γ", "conduction_bottom_at": "Γ", "valence_spin_splitting_meV": 0, "valence_spin_splitting_coefficient_α_eV_Å": "under 0.05", "conduction_spin_splitting_meV": 0, "conduction_spin_splitting_coefficient_α_eV_Å": 0.33}, "ground_state": {"method": "r²SCAN+rVV10", "program": "dft", "energy_above_hull_meV_per_atom": 99, "magnetic_order": "none"}, "notes_on_the_results": {"notes": ["Without the coupling, neither edge is a threefold level that lies clear of the other bands, so no split-off energy is given.", "Spins at the valence edge: the band's two branches lie within 1 meV of each other. Near Γ they have no splitting that is linear in k, or one with a coefficient under 0.05 eV Å.", "Spins at the conduction edge: the band's two branches lie within 1 meV of each other. Near Γ they part by 2αk, with a linear coefficient α of 0.33 eV Å across [0 0 1] and next to nothing along it. The spins circle round the point at right angles to k, in Rashba's pattern. Their component along any one axis makes up at most 50% of their squared length, with each direction of k weighted by its splitting squared. By the same measure, Rashba's pattern makes up 100%."]}, "run_times": {"this_property": ["r²SCAN single point, 2 runs (4 atoms): 7 s (108 k-points) and 9 s (392 k-points) on 4 vCPUs (AMD EPYC).", "r²SCAN single point with band energies, 3 runs (4 atoms, 256 k-points): from 5 s (bands at 15 k-points) to 17 s (bands at 150 k-points) on 4 vCPUs (AMD EPYC), summing to 30 s.", "r²SCAN+SOC single point with band energies (4 atoms, 196 k-points, with a search for the band edges over many further k-points): 5 s on 16 vCPUs (AMD EPYC).", "Together these used 4.4 vCPU-minutes."]}}